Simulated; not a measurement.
{"formula": "Ti2V3C4", "space_group": "C2/m", "property": "Bader charges", "method": {"name": "r²SCAN, with Bader's analysis of the density", "program": "our DFT code", "known_error": "In our tests on over 100 crystals, our DFT code's and VASP's mean charges of an element differed by 0.01 e in the median, and by about 0.3 e at most, in perchlorates, where our DFT code's match a calculation with all the electrons."}, "notes": ["Sites are numbered by element in the order of the structure's list, and are given only where an element's atoms differ by 0.05 e or more.", "A Bader charge is not an oxidation state: in a salt it's usually smaller, and in an alloy it also counts how the atoms share the space.", "Our own script averages the atoms' charges, and gives any maximum of the density on a bond between two like atoms of a non-metal or metalloid to those atoms.", "Electrons between the atoms, as in an electride, count as an atom's unless the density has a maximum there."], "values": {"mean_charges_e": {"Ti": 1.45, "V": 1.42, "C": -1.79}, "charges_of_unlike_sites_e": {"V1": 1.57, "V2": 1.34, "C1": -1.83, "C2": -1.74}, "mean_basin_volumes_Å3": {"Ti": 10.1, "V": 8.8, "C": 11.4}}, "structure": {"cell": {"a": 9.797, "b": 2.959, "c": 7.273, "beta": 118.83}, "sites": [["Ti", "4i", 0.3968, 0, 0.6092], ["V", "2a", 0, 0, 0], ["V", "4i", 0.2117, 0, 0.8185], ["C", "4i", 0.2018, 0, 0.2977], ["C", "4i", 0.3971, 0, 0.0988]], "relaxed_in": "r²SCAN", "starting_structure": "a calculated one from the Alexandria database"}, "ground_state": {"method": "r²SCAN", "program": "our DFT code", "energy_above_hull_meV_per_atom": 43, "magnetic_order": "none"}, "run_times": {"this_property": ["Our DFT code, r²SCAN single point with Bader charges (9 atoms, 960 k-points): 10 s on 16 vCPUs (AMD EPYC)."]}}